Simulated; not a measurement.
{"formula": "Ba3Cr2O8", "space_group": "R-3m", "property": "relaxed structure and ground state", "method": {"name": "B3LYP", "program": "dft", "in_general": "The crystal is relaxed with density functional theory in a plane-wave PAW code, using B3LYP, a hybrid functional that was fitted to molecules, with a fifth of exact exchange, with spin. DFT starts from a learned potential's guess (PET-MAD or PET-OMat) where that lies near the starting structure, and from the starting structure too where the guess goes far. A few collinear magnetic orders are tried wherever a moment survives, and the relaxation keeps the starting symmetry unless such an order lowers it. All this is at 0 K, for perfectly ordered crystals, without zero-point energy, spin–orbit coupling, a Hubbard U or long-range dispersion forces. Here r²SCAN relaxes each crystal first and searches its magnetic orders. B3LYP then relaxes it again on a coarser k-mesh, and its energy is corrected to the usual mesh by the change that r²SCAN shows between the two. In HSE06, where we tested it, that leaves an error of about 2 meV per atom in an insulator, and up to 20 in a metal. Where both functionals give a crystal no moments and a gap of over 0.15 eV, and r²SCAN shows that the coarser mesh displaces its structure, that is corrected in the same way."}, "structure": {"cell": {"a": 5.843, "c": 21.498}, "sites": [["Ba", "3a", 0, 0, 0], ["Ba", "6c", 0, 0, 0.2064], ["Cr", "6c", 0, 0, 0.4068], ["O", "6c", 0, 0, 0.3289], ["O", "18h", 0.1586, 0.8414, 0.5665]], "relaxed_in": "B3LYP", "starting_structure": "a measured one from the Crystallography Open Database", "before_relaxation": {"space_group": "R-3m", "cell": {"a": 5.745, "c": 21.388}, "sites": [["Ba", "3a", 0, 0, 0], ["Ba", "6c", 0, 0, 0.2059], ["Cr", "6c", 0, 0, 0.407], ["O", "6c", 0, 0, 0.3287], ["O", "18h", 0.1617, 0.8383, 0.5654]]}}, "values": {"volume_Å3_per_atom": 16.3, "density_g_per_cm3": 5.05, "formation_energy_eV_per_atom": -2.674, "band_gap_eV": 2.38, "least_direct_gap_eV": 2.38, "magnetic_order": "antiferromagnetic", "net_spin_moment_μB_per_formula_unit": 0.0, "largest_atomic_spin_moment_μB": 0.74}, "measured": ["Measured at an unlisted temperature: a = 5.745 Å and c = 21.388 Å (Aczel et al., Acta Crystallographica E, 2007; COD 2216715). The relaxed volume is 4.0% larger. In the measured cell, the relaxed fractional coordinates put every atom within 0.04 Å of its measured place."], "notes_on_the_results": {"notes": ["Relaxed Ba₃Cr₂O₈: space group R-3m, 13 atoms in the primitive cell, 16.30 Å³ per atom, 5.05 g/cm³", "Neighbours: Ba1 has 12 O (6 at 2.79 and 6 at 3.38 Å). Ba2 has 10 O (1 at 2.63, 3 at 2.89 and 6 at 2.98 Å). Cr has 4 O (1 at 1.68 and 3 at 1.70 Å) [CrO₄ tetrahedron]. O1 has 1 Cr at 1.68 Å and 4 Ba (1 at 2.63 and 3 at 3.38 Å). O2 has 1 Cr at 1.70 Å and 4 Ba (1 at 2.79, 1 at 2.89 and 2 at 2.98 Å). The shortest Ba–Cr distance is 3.56 Å and Ba–Ba 3.78 Å.", "Formation energy: −2.674 eV per atom, from bcc Ba (space group Im-3m), antiferromagnetic bcc Cr (space group Im-3m) and O₂ molecules.", "Magnetism: undecided, since B3LYP can't rank its best parallel and opposed orders. The results here are for the one that is antiferromagnetic, with no net moment. Spins are opposed in all of the Cr–Cr pairs at 4.01 Å and in none at 4.62 Å. The spins form (001) layers 3.2 to 4.0 Å apart, two up and two down. The moments within atomic spheres, whose radii are about 0.4 of each atom's shortest bond and so grow with it, are Cr ±0.74 μB. r²SCAN searched the magnetic orders from 24 collinear starts, and its best with opposed spins was then relaxed in B3LYP, as were parallel spins. In B3LYP it lies 0.6 meV per Cr below them, which is too little to rank them. The order that can't be ranked against this one has a net moment.", "This order strains the crystal by up to 0.3% and shifts atoms by up to 0.05 Å, which is averaged out in the structure above.", "r²SCAN had relaxed the crystal to 15.68 Å³ per atom.", "Band gap (B3LYP): 2.38 eV, direct. That is in the zone of the magnetic cell, which is twice as large as the crystal's primitive cell and folds its bands. On this structure r²SCAN's gap is 0.19 eV, and direct."]}, "run_times": {"this_calculation": ["r²SCAN single point, 17 runs: from 4 s (13 atoms, 108 k-points, light settings) to 43 s (13 atoms, 108 k-points, spin-polarised, light settings) on 4 vCPUs, summing to 5.8 min.", "r²SCAN single point, 22 runs (spin-polarised): from 6 s (13 atoms, 108 k-points, light settings) to 58 s (26 atoms, 98 k-points) on 16 vCPUs, summing to 6.4 min.", "r²SCAN relaxation, 5 runs (13 atoms, spin-polarised): from 42 s (196 k-points, 6 steps) to 3.1 min (100 k-points, 14 steps) on 16 vCPUs, summing to 10 min.", "B3LYP single point, 7 runs (spin-polarised): from 81 s (13 atoms, 50 k-points) to 7.0 min (26 atoms, 24 k-points) on 16 vCPUs (AMD EPYC), summing to 26 min.", "PBEsol+U single point, 9 runs (spin-polarised): from 7 s (13 atoms, 15 k-points) to 36 s (26 atoms, 9 k-points) on 4 vCPUs, summing to 2.4 min.", "PBEsol+U search for the lowest filling of the orbitals, 3 runs (spin-polarised, light settings): from 96 s (13 atoms, 16 k-points) to 1.8 min (13 atoms, 15 k-points) on 4 vCPUs, summing to 5.1 min.", "B3LYP relaxation, 2 runs (spin-polarised, 7 steps): 13 min (13 atoms, 50 k-points) and 22 min (26 atoms, 25 k-points) on 16 vCPUs.", "r²SCAN single point with band energies, 2 runs (26 atoms, 98 k-points, spin-polarised): 39 s (bands at 20 k-points) and 56 s (bands at 104 k-points) on 16 vCPUs (AMD EPYC).", "B3LYP single point with band energies (26 atoms, 24 k-points, bands at 3 k-points, spin-polarised): 10 min on 16 vCPUs (AMD EPYC).", "Together these used 25 vCPU-hours."]}}